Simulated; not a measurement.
{"formula": "Ag2HgGeTe3Se", "space_group": "Cm", "property": "Seebeck coefficient against doping and temperature", "of": {"carriers": "electrons"}, "method": {"name": "Boltzmann equation at a constant relaxation time, on r²SCAN's bands with spin–orbit coupling and without rVV10", "program": "The DFT code and BoltzTraP2 26.3.1", "known_error": "In our tests on six undoped semimetals at 300 K, it had the wrong sign in four, and missed the measured coefficients by 9 to 177 μV/K. In our tests on 18 doped crystals with gaps under 1 eV in r²SCAN, it missed 76 measured coefficients by 24 μV/K in the median, and nine in ten by under 100."}, "notes": ["BoltzTraP2 interpolated the bands from 382 k-points that symmetry leaves distinct, and misses further points near the edges by about 2 meV.", "The undoped values hang on the gap, and the coefficient above all on the assumption that electrons and holes have the same relaxation time.", "Each mass is that of one parabolic band with as many electrons and the same conductivity or Seebeck coefficient. Those are of the electrons alone, and count the undoped crystal's own among them.", "The values without an axis are for grains of all orientations side by side. In so low a symmetry the axes are the conductivity's principal ones, which are found anew at each doping and temperature.", "While one sign of carrier conducts, the coefficient depends on how the relaxation time changes with energy, and not on its length. The second set of values has scattering in proportion to the density of states, which in doped crystals missed measurements by more, nearly always falling short, and sometimes had the wrong sign.", "Doping only moves the Fermi level in the static crystal's bands, which is crude at 10²¹ per cm³. Phonon drag and polarons are left out, and whether the crystal can be so doped or so heated isn't calculated.", "The remaining notes are on the crystal's structure and ground state.", "The ground state's two gaps alone don't show whether spin–orbit coupling has inverted the bands.", "r²SCAN+rVV10 puts Cu's and Ag's filled d levels too high, so such a compound's gap is typically 0.6 to 1.1 eV too narrow, and can close.", "With spin–orbit coupling a gap in r²SCAN+rVV10 is usually too narrow, unless the bands are inverted, so it needn't be nearer the real one than the gap without."], "caution": "Some of these results are doubtful; see the notes after them.", "values": {"net_doping_per_cm3": [1e+18, 1e+19, 1e+20, 1e+21], "seebeck_coefficient_microvolt_per_K": {"300 K": [-198, -141, -65, null], "600 K": [-108, -180, -122, null], "900 K": [-98, -132, -161, null]}, "seebeck_coefficient_with_scattering_by_density_of_states_microvolt_per_K": {"300 K": [-167, -84, -13, null], "600 K": [-112, -113, -33, null], "900 K": [-99, -100, -59, null]}, "seebeck_coefficient_by_axis_microvolt_per_K": {"best conducting": {"300 K": [-171, -140, -72, null], "600 K": [-90, -176, -130, null], "900 K": [-98, -134, -169, null]}, "second": {"300 K": [-210, -142, -65, null], "600 K": [-100, -198, -124, null], "900 K": [-136, -170, -167, null]}, "third": {"300 K": [-220, -141, -56, null], "600 K": [-144, -164, -106, null], "900 K": [-57, -86, -136, null]}}, "conductivity_over_relaxation_time_1e18_per_ohm_m_s": {"300 K": [0.23, 1.5, 11, null], "600 K": [1.1, 1.7, 11, null], "900 K": [3.1, 3.4, 10, null]}, "conductivity_over_relaxation_time_by_axis_1e18_per_ohm_m_s": {"best conducting": {"300 K": [0.27, 1.7, 13, null], "600 K": [1.4, 2.0, 13, null], "900 K": [3.7, 4.1, 12, null]}, "second": {"300 K": [0.24, 1.6, 12, null], "600 K": [1.1, 1.7, 11, null], "900 K": [2.9, 3.3, 11, null]}, "third": {"300 K": [0.19, 1.2, 8.5, null], "600 K": [0.95, 1.4, 7.9, null], "900 K": [2.6, 2.8, 7.2, null]}}, "undoped_seebeck_coefficient_microvolt_per_K": {"300 K": -72, "600 K": -93, "900 K": -94}, "undoped_seebeck_coefficient_with_scattering_by_density_of_states_microvolt_per_K": {"300 K": -95, "600 K": -108, "900 K": -99}, "undoped_seebeck_coefficient_by_axis_microvolt_per_K": {"best conducting": {"300 K": -21, "600 K": -73, "900 K": -93}, "second": {"300 K": -42, "600 K": -75, "900 K": -130}, "third": {"300 K": -208, "600 K": -144, "900 K": -55}}, "undoped_conductivity_over_relaxation_time_1e18_per_ohm_m_s": {"300 K": 0.17, "600 K": 1.1, "900 K": 3.0}, "undoped_conductivity_over_relaxation_time_by_axis_1e18_per_ohm_m_s": {"best conducting": {"300 K": 0.21, "600 K": 1.3, "900 K": 3.7}, "second": {"300 K": 0.17, "600 K": 1.1, "900 K": 2.8}, "third": {"300 K": 0.12, "600 K": 0.91, "900 K": 2.6}}, "undoped_carriers_of_each_sign_per_cm3": {"300 K": 6.4e+17, "600 K": 5.8e+18, "900 K": 2e+19}, "fermi_level_above_the_conduction_band_bottom_eV": {"300 K": [-0.02, 0.06, 0.22, null], "600 K": [-0.02, 0.02, 0.2, null], "900 K": [-0.01, 0.01, 0.16, null]}, "conductivity_mass_in_electron_masses": {"300 K": [0.18, 0.19, 0.25, null], "600 K": [0.21, 0.22, 0.27, null], "900 K": [0.26, 0.26, 0.29, null]}, "seebeck_mass_in_electron_masses": {"300 K": [0.25, 0.26, 0.48, null], "600 K": [0.33, 0.35, 0.5, null], "900 K": [0.44, 0.45, 0.53, null]}, "highest_power_factor_over_relaxation_time_1e10_W_per_m_K2_s": {"300 K": 4.9, "600 K": 17, "900 K": 31}, "doping_at_that_power_factor_per_cm3": {"300 K": 1e+20, "600 K": 2e+20, "900 K": 3e+20}, "seebeck_coefficient_at_that_power_factor_microvolt_per_K": {"300 K": -56, "600 K": -90, "900 K": -118}, "with_a_coefficient_of_at_least_100_microvolt_per_K": {"highest_power_factor_over_relaxation_time_1e10_W_per_m_K2_s": {"300 K": 3.2, "600 K": 17}, "doping_at_that_power_factor_per_cm3": {"300 K": 2e+19, "600 K": 2e+20}, "seebeck_coefficient_at_that_power_factor_microvolt_per_K": {"300 K": -100, "600 K": -100}}, "gap_of_these_bands_eV": 0.08}, "structure": {"cell": {"a": 8.817, "b": 8.832, "c": 7.516, "beta": 125.12}, "sites": [["Ag", "4b", 0, 0.2281, 0], ["Hg", "2a", 0.5677, 0, 0.4985], ["Ge", "2a", 0.0339, 0, 0.4704], ["Te", "2a", 0.669, 0, 0.2062], ["Te", "4b", 0.1263, 0.2314, 0.7312], ["Se", "2a", 0.1574, 0, 0.2621]], "relaxed_in": "r²SCAN+rVV10", "starting_structure": "a calculated one from the Open Quantum Materials Database"}, "ground_state": {"method": "r²SCAN+rVV10", "program": "dft", "energy_above_hull_meV_per_atom": 27, "magnetic_order": "none"}, "notes_on_the_results": {"notes": ["The undoped crystal's own electrons and holes change the coefficient by 10 μV/K or more up to 10¹⁸ per cm³ at 300 K, up to 10¹⁹ at 600 K and up to 10¹⁹ at 900 K, and the second set's often at heavier doping and lower temperature too. Those values hang on the gap, and on giving electrons and holes the same relaxation time. r²SCAN usually makes a gap too narrow. HSE06 gives these bands a gap of 0.38 eV.", "The bands have a gap of 0.08 eV, against a gap of 0.18 eV without spin–orbit coupling. A narrow gap or an overlap can change much with the method, and these results with it.", "Within 0.3 eV of their bottom, the conduction bands have minima at the zone-boundary point k = (1, 0, −0.5) (one valley), at Γ (one valley, 0.01 eV higher) and at the zone-boundary point k = (0, 1, 0) (one valley, 0.16 eV higher). Here k is in the reciprocal axes of the conventional cell. Valleys with a barrier of under 15 meV between them count as one.", "A null Seebeck coefficient at one doping is where the Fermi level would lie over 0.5 eV beyond the gap, which wasn't calculated.", "The highest power factor is sought among the dopings of 10¹⁷ to 10²¹ per cm³ that give the coefficient the carriers' own sign, and leave the Fermi level within 0.5 eV of the gap. At 300 and 600 K its coefficient is under 100 μV/K in size, so the carriers' own conduction of heat would leave a poor thermoelectric.", "The remaining notes are on the crystal's structure and ground state.", "The crystal's relaxation moved far from the starting structure."]}, "run_times": {"this_property": ["r²SCAN single point, 2 runs (8 atoms): 7 s (36 k-points) and 22 s (180 k-points) on 4 vCPUs (Intel Xeon).", "r²SCAN single point with band energies (8 atoms, 100 k-points, bands at 146 k-points): 20 s on 16 vCPUs (Intel Xeon).", "r²SCAN single point with band energies, 2 runs (8 atoms, 100 k-points, bands at 5 k-points): 19 s each on 4 vCPUs (Intel Xeon).", "r²SCAN+SOC single point with band energies, 4 runs (8 atoms, 75 k-points): from 54 s (bands at 53 k-points) to 3.3 min (bands at 162 k-points) on 16 vCPUs, summing to 7.3 min.", "BoltzTraP2, band interpolation and Boltzmann transport (8 atoms, 10 bands, 382 irreducible k-points): 17 s on 4 vCPUs (Intel Xeon).", "BoltzTraP2, band interpolation and search for valleys (8 atoms, 10 bands, 382 irreducible k-points): 15 s on 4 vCPUs (Intel Xeon).", "Together these used 2.1 vCPU-hours."]}}